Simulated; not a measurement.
{"formula": "K3SbCl7", "space_group": "Cm", "property": "effective masses", "method": {"name": "r²SCAN+rVV10 without spin–orbit coupling or phonons, as the bare bands' conductivity masses, averaged over each edge's carriers at 300 K", "program": "The DFT code and BoltzTraP2 26.3.1"}, "notes": ["A carrier's mass is the harmonic mean over directions.", "The distance to the next band is the least at one k-point, among the states within 0.1 eV of the edge.", "The masses are averaged over magnetic domains.", "Spin–orbit coupling on its heavy atoms can change the masses markedly.", "The moments are held in their order, which a real crystal may have lost at 300 K. Another order, even of nearly the same energy, can halve or double a heavy mass.", "The remaining notes are on the crystal's structure and ground state.", "r²SCAN+rVV10 can choose the wrong magnetic order, or give one to a crystal that really has none."], "caution": "Some of these results are doubtful; see the notes after them.", "structure": {"cell": {"a": 9.003, "b": 9.973, "c": 7.593, "beta": 105.1}, "sites": [["K", "2a", 0, 0, 0], ["K", "4b", 0.0094, 0.2725, 0.5417], ["Sb", "2a", 0.4821, 0, 0.039], ["Cl", "2a", 0.3262, 0, 0.2861], ["Cl", "2a", 0.6418, 0, 0.8189], ["Cl", "2a", 0.9064, 0, 0.5903], ["Cl", "4b", 0.1463, 0.3126, 0.2078], ["Cl", "4b", 0.3124, 0.1777, 0.8483]], "relaxed_in": "r²SCAN+rVV10", "starting_structure": "a calculated one from the Alexandria database"}, "values": {"electron_mass_mₑ": 14, "electron_masses_by_direction_mₑ": {"along b": 10, "at 6° from a": 15, "at 6° from the normal to the ab plane": 20}, "electron_density_of_states_mass_mₑ": 6.0, "effective_density_of_conduction_states_at_300_K_per_cm3": 3.7e+20, "distance_to_the_next_conduction_band_of_its_spin_eV": 3.5, "hole_mass_mₑ": 21, "hole_masses_by_direction_mₑ": {"along b": 15, "at 2° from a": 20, "at 2° from the normal to the ab plane": 47}, "hole_density_of_states_mass_mₑ": 11, "effective_density_of_valence_states_at_300_K_per_cm3": 8.6e+20, "distance_to_the_next_valence_band_of_its_spin_eV": 0.72}, "ground_state": {"method": "r²SCAN+rVV10", "program": "dft", "energy_above_hull_meV_per_atom": 82, "magnetic_order": "antiferromagnetic", "kind_of_order_is_decided_in_this_method": false}, "notes_on_the_results": {"notes": ["The gap of these bands, 0.35 eV, is well under HSE06's, 0.87, so their edges may be other states than the real ones, or have other shapes.", "The magnetic cell is twice as large as the crystal's primitive cell. That folds the bands, so the next band can be the same one, brought from another wavevector.", "The remaining notes are on the crystal's structure and ground state.", "The crystal's relaxation moved far from the starting structure.", "The magnetic order is undecided, since the lowest states are too close to rank with confidence.", "The gap depends on the order: in r²SCAN+rVV10 and on the same k-points, another state, with a net moment of 1.0 μB per formula unit, has a gap that is 0.15 eV narrower.", "In r²SCAN+rVV10, a gap as narrow as this crystal's is often half the real one, or less.", "By the formula's charges, its Sb has a partly filled s shell, so in the real crystal those ions may split into two valences, and have no moments. In our tests the lowest forms of BaBiO₃, SrBiO₃ and BiO₂ had two Bi sites and no moments."], "on_the_method": {"known_error": "We have no test on magnets or on bands as narrow as its electrons' and holes', whose masses depend strongly on the functional, and whose real carriers often hop as small polarons."}}, "run_times": {"this_property": ["r²SCAN+rVV10 single point with band energies, 4 runs (22 atoms, 64 k-points, spin-polarised): from 70 s (bands at 51 k-points) to 5.0 min (bands at 320 k-points) on 16 vCPUs, summing to 9.9 min.", "BoltzTraP2, band interpolation and Boltzmann transport (22 atoms, 4 bands, 189 irreducible k-points): 3 s on 4 vCPUs (AMD EPYC).", "Together these used 2.7 vCPU-hours."]}}